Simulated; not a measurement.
{"formula": "LiAlO2", "space_group": "P4_12_12", "property": "the elastic constants, and the bulk, shear and Young's moduli, in a hybrid", "method": {"name": "small strains in a hybrid, starting from the crystal as relaxed in PBE0", "program": "dft", "run_in": "PBE0", "as_run": ["The DFT code strained the relaxed crystal in PBE0. Its stresses are corrected for a coarse k-mesh by runs of r²SCAN."], "in_general": "The crystal is strained slightly along each independent direction, in the hybrid that relaxed it and its own magnetic order. Each cell's atoms are relaxed on a coarse k-mesh, and r²SCAN's change of stress on a fine one corrects for that, except in a magnetic or correlated insulator, or where a strain nearly closes r²SCAN's gap. The moduli are Hill's means at 0 K. The DFT code relaxes the crystal and each strained cell's atoms, and gives the stresses. Our own scripts combine them and fit the constants."}, "notes": ["The DFT code strained the relaxed crystal in PBE0. Its stresses are corrected for a coarse k-mesh by runs of r²SCAN."], "values": {"bulk_modulus_in_GPa": 101, "shear_modulus_in_GPa": 56, "Young's_modulus_in_GPa": 142}, "structure": {"cell": {"a": 5.168, "c": 6.234}, "sites": [["Li", "4a", 0.1861, 0.1861, 0], ["Al", "4a", 0.8243, 0.8243, 0], ["O", "8b", 0.1636, 0.7917, 0.9783]], "relaxed_in": "PBE0", "starting_structure": "a measured one from the Crystallography Open Database"}, "notes_on_the_results": {"notes": ["Elastic constants in GPa (atoms relaxed under strains of about 1%, x along a and y in the plane of a and b): C₁₁ = 149, C₁₂ = 72.2, C₁₃ = 71.1, C₃₃ = 183, C₄₄ = 65.0, C₆₆ = 67.7.", "A polycrystal, by Hill's mean: bulk modulus 101 GPa, shear modulus 55.9 GPa, Young's modulus 142 GPa, Poisson's ratio 0.27.", "Held at the hybrid's lattice and not its own, and with its atoms relaxed, r²SCAN gives a bulk modulus of 101 GPa and a shear modulus of 54.8 GPa."]}, "run_times": {"this_calculation": ["r²SCAN relaxation in a fixed cell for the elastic constants (16 atoms, 108 k-points, 4 steps): 18 s on 4 vCPUs (Intel Xeon).", "r²SCAN relaxation in a fixed cell for the elastic constants, 4 runs (16 atoms, 108 k-points): from 11 s to 24 s (both of those: 5 steps) on 16 vCPUs, summing to 59 s.", "PBE0 relaxation in a fixed cell for the elastic constants, 4 runs (16 atoms, 3×3×3 k-mesh, 3 steps): 7 to 33 s each on 16 vCPUs, summing to 59 s.", "r²SCAN single point for the elastic constants, 8 runs (16 atoms): from 5 s (3×3×3 k-mesh) to 16 s (108 k-points) on 4 vCPUs, summing to 78 s.", "Together these used 38 vCPU-minutes."]}}